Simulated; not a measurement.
{"formula": "Ca2Mo3O8", "space_group": "P-1", "property": "a calculation that gave no result", "of": {"calculation": "magnetocrystalline anisotropy", "settings": {"functional": "r2SCAN", "self-consistent": false}}, "method": {"name": "magnetocrystalline anisotropy, for the crystal as relaxed in r²SCAN+U (U = 2.7 eV on Mo)", "program": "dft"}, "notes": ["The remaining notes are on the crystal's structure and ground state.", "The gap in r²SCAN+U may be too narrow, but a U on Mo or W can also open a gap in a crystal that is really a metal.", "r²SCAN+U can choose the wrong magnetic order, or give one to a crystal that really has none.", "With a U, an order of the d orbitals can distort a crystal far more than it really does."], "caution": "The crystal's structure or ground state is in some doubt; see the notes after the results.", "structure": {"cell": {"a": 5.213, "b": 6.393, "c": 6.441, "alpha": 119.61, "beta": 107.75, "gamma": 90.31}, "sites": [["Ca", "2i", 0.1584, 0.7231, 0.4442], ["Mo", "1a", 0, 0, 0], ["Mo", "2i", 0.4926, 0.2627, 0.0075], ["O", "2i", 0.0988, 0.1048, 0.7779], ["O", "2i", 0.0991, 0.6765, 0.7897], ["O", "2i", 0.424, 0.0933, 0.2051], ["O", "2i", 0.438, 0.5913, 0.202]], "relaxed_in": "r²SCAN+U (U = 2.7 eV on Mo)", "starting_structure": "a calculated one from the Alexandria database"}, "ground_state": {"method": "r²SCAN+U", "program": "dft", "energy_above_hull_meV_per_atom": 46, "magnetic_order": "ferrimagnetic"}, "notes_on_the_results": {"notes": ["The anisotropy is not settled, since second variation couldn't be solved, and self-consistent runs alone aren't made for an order of so low a symmetry. The finest k-mesh has 100 points, with a smearing of 0.05 eV.", "The remaining notes are on the crystal's structure and ground state.", "The crystal's relaxation began in space group C2/m with 13 atoms in the primitive cell, and didn't keep that symmetry.", "Learned potentials relaxed some other structures of this formula and put them higher, and DFT didn't calculate them, so one may still be lower.", "Against the structure on which the magnetic orders were first compared, the lowest one's relaxation strains the crystal by up to 1.7%.", "A U works against bonds between atoms of Mo or W, and favours moments in their place. In this crystal, atoms of Mo or W have moments, and their polyhedra share edges or faces. Not all such neighbours really bond. But if these do, their moments, their couplings and the gap may be false, and a form with shorter bonds may be more stable. An oxide may also seem much more stable than it is: of 36 with such moments, the U lowered the energy above the hull in 28, and by over 100 meV per atom in 11."]}, "run_times": {"this_calculation": ["r²SCAN single point with force-theorem magnetic anisotropy, stopped by an error (13 atoms, 64 k-points, spin-polarised): 37 s on 16 vCPUs (Intel Xeon).", "r²SCAN single point (13 atoms, 64 k-points, spin-polarised): 54 s on 4 vCPUs (AMD EPYC).", "r²SCAN single point (13 atoms, 100 k-points, spin-polarised): 18 s on 16 vCPUs (AMD EPYC).", "pymatgen, Ewald sums of magnetic dipoles: 1 s on 4 vCPUs (AMD EPYC).", "Together these used 18 vCPU-minutes."]}}